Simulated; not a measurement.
{"formula": "CaZnNiF6", "space_group": "P4_2nm", "property": "a calculation that gave no result", "of": {"calculation": "magnetocrystalline anisotropy", "settings": {"functional": "r2SCAN", "self-consistent": false}}, "method": {"name": "magnetocrystalline anisotropy, for the crystal as relaxed in r²SCAN+U (U = 2.4 eV on Ni)", "program": "dft"}, "notes": ["The remaining notes are on the crystal's structure and ground state.", "In our tests on five chlorides and bromides, the gap in r²SCAN with a U was up to 1.5 eV too narrow. We have tested no fluoride, whose gap may be several eV too narrow.", "r²SCAN+U can choose the wrong magnetic order, or give one to a crystal that really has none."], "caution": "The crystal's structure or ground state is in some doubt; see the notes after the results.", "structure": {"cell": {"a": 4.864, "c": 9.665}, "sites": [["Ca", "2a", 0, 0, 0], ["Zn", "2a", 0, 0, 0.3324], ["Ni", "2a", 0, 0, 0.6677], ["F", "4c", 0.1794, 0.1794, 0.5018], ["F", "4c", 0.205, 0.205, 0.8188], ["F", "4c", 0.2072, 0.2072, 0.1799]], "relaxed_in": "r²SCAN+U (U = 2.4 eV on Ni)", "starting_structure": "a calculated one from the Alexandria database"}, "ground_state": {"method": "r²SCAN+U", "program": "dft", "energy_above_hull_meV_per_atom": 45, "magnetic_order": "antiferromagnetic", "kind_of_order_is_decided_in_this_method": false}, "notes_on_the_results": {"notes": ["The anisotropy is not settled, since the spins' response to spin–orbit coupling comes out unstable. An unstable response may be the method's fault, or the calculated collinear order may be no minimum.", "The remaining notes are on the crystal's structure and ground state.", "The magnetic order is undecided, since the lowest states are too close to rank with confidence.", "The gap depends on the order: in r²SCAN+U and on the same k-points, another state, with a net moment of 2.0 μB per formula unit, has a gap that is 0.20 eV narrower."]}, "run_times": {"this_calculation": ["r²SCAN single point with force-theorem magnetic anisotropy, stopped by an error, 3 runs (36 atoms, 45 k-points, spin-polarised): 2.5 to 3.8 min each on 16 vCPUs (AMD EPYC), summing to 9.4 min."]}}